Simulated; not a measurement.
{"formula": "Pu2OSeBr2", "space_group": "Pmc2_1", "property": "band gap", "method": {"name": "HSE06, without phonons or spin–orbit coupling", "program": "dft", "known_error": "We have no test on such magnets, and in our tests on four magnetic dioxides of actinides HSE06 missed the measured gap by 0.3 eV on average."}, "notes": ["The least direct gap is taken within one spin.", "HSE06 with spin–orbit coupling isn't set up here for magnets.", "Spin–orbit coupling, which is left out, splits a partly filled f shell, and may change this gap markedly.", "Coordinates of k are in the reciprocal axes of the conventional cell.", "The remaining notes are on the crystal's structure and ground state.", "A partly filled 5f shell has several states in r²SCAN, and a calculation can end in one that is up to 0.1 eV per atom above the lowest, with another gap and another ranking of the magnetic orders.", "r²SCAN puts the filled 5f levels of plutonium too high and the empty ones too low, so the real gap may be much wider than r²SCAN's, as it was by 1.5 to 2 eV in our tests of three dioxides.", "r²SCAN+rVV10 can choose the wrong magnetic order, or give one to a crystal that really has none."], "caution": "The crystal's structure or ground state is in some doubt; see the notes after the results.", "structure": {"cell": {"a": 4.04, "b": 10.531, "c": 7.517}, "sites": [["Pu", "2a", 0, 0.0643, 0], ["Pu", "2b", 0.5, 0.2336, 0.4009], ["O", "2a", 0, 0.1264, 0.3531], ["Se", "2b", 0.5, 0.0698, 0.7073], ["Br", "2a", 0, 0.4018, 0.5553], ["Br", "2b", 0.5, 0.2903, 0.0307]], "relaxed_in": "r²SCAN+rVV10", "starting_structure": "a calculated one from the Alexandria database"}, "values": {"band_gap_eV": 1.91, "gap_type": "indirect", "valence_top_at": "Γ", "conduction_bottom_at": "zone-boundary point k = (0, 0.5, 0)", "least_direct_gap_eV": 1.94, "least_direct_gap_at": "zone-boundary point k = (0, 0.5, 0)", "band_gap_with_spin_orbit_eV": null}, "ground_state": {"method": "r²SCAN+rVV10", "program": "dft", "energy_above_hull_meV_per_atom": 74, "band_gap_eV": 0.53, "magnetic_order": "ferromagnetic", "kind_of_order_is_decided_in_this_method": false}, "notes_on_the_results": {"notes": ["At their nearest, the two edges' k-points lie 0.30 Å⁻¹ apart.", "Both edges belong to the majority spin.", "The remaining notes are on the crystal's structure and ground state.", "The ground state's moments on plutonium are the spins alone, without the orbital moments that spin–orbit coupling brings. The real moments on plutonium, and their order, may be quite different, or they may vanish.", "The magnetic order is undecided, since the lowest states are too close to rank with confidence."]}, "run_times": {"this_property": ["HSE06 single point with band energies, 2 runs (12 atoms, 30 k-points, bands at 6 k-points, spin-polarised): 4.5 to 14 min each on 16 vCPUs.", "PBEsol+U single point, 2 runs (12 atoms, 8 k-points, spin-polarised): 20 to 28 s each on 4 vCPUs (AMD EPYC).", "PBEsol+U search for the lowest filling of the orbitals (12 atoms, 8 k-points, spin-polarised, light settings): 2.3 min on 4 vCPUs (AMD EPYC).", "Together these used 5.1 vCPU-hours."]}}